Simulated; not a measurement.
{"property": "adsorption energy", "adsorbate": "ClF3", "adsorbate_name": "chlorine trifluoride", "adsorbate_formula": "ClF3", "surface": "dried amorphous SiO₂, with strained, exposed Si and 1.4 free OH per nm²", "series": ["Adsorption of fluorinating gases on dried amorphous SiO₂, with strained, exposed Si and 1.4 free OH per nm², changing the gas", "Adsorption of the compounds MF3 on dried amorphous SiO₂, with strained, exposed Si and 1.4 free OH per nm², changing the central atom M", "Adsorption of ClF3 on amorphous SiO₂, changing how the surface is ended"], "definition": "The energy of the slab with one adsorbate, less those of the relaxed clean slab and the free adsorbate, so that a negative one means binding. It has no zero-point, thermal or spin–orbit term.", "method": "Plane-wave PAW DFT, with a dipole correction and Gaussian smearing of 0.01 eV, extrapolated to none. r²SCAN+rVV10 relaxed the slabs at a cutoff of 570 eV with the Γ point. rev-vdW-DF2, RPBE-D3, HSE06-D3 and ωB97M-V are self-consistent single points on those structures, at 510 eV (570 for ωB97M-V). D3 is the dftd3 library's, with zero damping for RPBE and Becke–Johnson damping for HSE06. The free adsorbate is in a box, at Γ. The DFT code's cutoffs are the middle of a smooth edge, and its single points have its search for lower electronic states. The slab's runs have no spin, and that with the adsorbate was tested for a magnetic state.", "slab": "The slab was cut from a glass that the learned potential PET-MAD-S 1.6 quenched from the melt, and that r²SCAN+rVV10 relaxed to zero stress. Its lower part is held, and the cut bonds there are capped with H or OH. That potential chose which silanols to condense, and annealed the top, and r²SCAN+rVV10 then chose among several forms. Its cell has 58 O, 29 Si and 8 H, and one adsorbate on one side, which is 0.69 per nm².", "search": "The learned potential PET-MAD with D3 and another learned potential proposed poses from 208 starts and 48 further moves. DFT took a few steps in 12 trials, and went on to relax 5. The search was for the whole molecule, and didn't look for its reactions, whose products may lie much lower. Starts were put in contact, so a barrier may lie between the gas and a structure here.", "known_errors": "Against 14 measured energies of small molecules on hydroxylated silica, r²SCAN+rVV10 failed our check. It missed them by 0.51 eV on average (95% of their mean), mostly binding too strongly, and changes between like cases by 0.30 eV (326%). The other methods' errors in the energies were 83% in rev-vdW-DF2, 78% in RPBE-D3, 101% in HSE06-D3 and 93% in ωB97M-V. All but one of those cases set a powder against the best site of a small patch of glass, which has deep hollows and strained Si. They leave out additions across a Si–O bond, by a rule made after the first results. On quartz, the one crystal, r²SCAN+rVV10's error was 5%. None of those adsorbates had Cl or F. In 76 adsorptions of molecules on silicon and, less often, its oxide and nitride, mostly weak ones, the mean differences from our values corrected to CCSD(T) were 8% (0.05 eV) for r²SCAN+rVV10, 10% for rev-vdW-DF2, 12% for ωB97M-V, 15% for RPBE-D3 and 17% for HSE06-D3. In 70 random cases, two searches that were at least as thorough as this one differed by over 0.05 eV in five (by up to 1.2 eV, or about 50%), and in a sixth only one of them found a minimum with the molecule whole. So a lower structure is missed in a few per cent or more. In 25 cases, 1.3 to 2 times the area moved the energy by 0.02 eV on average (1%), and 0.19 at most. In 27 cases on nine crystalline faces, a slab half as thick again moved it by 0.01 eV on average (1%) and 0.08 at most, but on rutile TiO₂(110) the thickness moved it by up to 0.3 eV (12%). ", "notes": ["This is one patch of 1.5 nm² of one glass, whose sites differ from each other and from other patches'. It has strained small rings, and hollows about 5 Å deep. Its two silanols are a vicinal pair, with no hydrogen bond. One top Si is strongly flattened, and may be unusually reactive.", "The energies here count from a higher, metastable form."], "adsorption_energy_eV": {"r²SCAN+rVV10": -0.67, "rev-vdW-DF2": -0.53, "RPBE-D3": -0.37, "HSE06-D3": -0.48, "ωB97M-V": -0.6}, "agreement": "The 5 functionals agree on the sign. They span 0.30 eV, or 45% of r²SCAN+rVV10's value.", "lower_product_from_another_start": {"about": "So in r²SCAN+rVV10 the whole adsorbate is at best metastable. The barrier to this wasn't calculated and may be high, and other products may lie lower.", "binding": "It is split into ClFO (with O from the slab, with no bond to the surface) and 2 × F (bonded to the surface's Si). Within the adsorbate 2 Cl–F bonds opened. Within the slab 2 Si–O bonds opened.", "energy_from_the_same_zero_eV": {"r²SCAN+rVV10": -4.51, "rev-vdW-DF2": -4.18, "RPBE-D3": -4.35, "HSE06-D3": -4.49, "ωB97M-V": -4.58}}, "log10_of_the_desorption_rate_per_s": {"about": "Only an estimate, which takes the binding energy for the barrier. Its prefactor of 1e16 per second is assumed, and could be off by two or three powers of ten. Each 0.1 eV of error in the energy is about another, and r²SCAN+rVV10 mostly binds too strongly, so the true rate is probably higher, and may lie outside the range. A reaction may come first.", "150 °C": {"r²SCAN+rVV10": 8, "range_over_the_functionals": [8, 12]}, "300 °C": {"r²SCAN+rVV10": 10, "range_over_the_functionals": [10, 13]}}, "in_r²SCAN+rVV10": {"geometry": {"about": "A bond here is a distance within 0.4 Å of the sum of two covalent radii, or 0.3 Å with H.", "binding": "No atom of it is within bonding distance of the surface. It accepts 1 hydrogen bond.", "hydrogen_bonds_ang": [{"surface O–H···F": 1.84}], "height_of_its_lowest_F_over_the_outermost_O_ang": -2.95, "its_most_changed_bonds_free_and_adsorbed_ang": {"Cl–F": [[1.713, 1.765], [1.713, 1.701], [1.614, 1.621]]}, "largest_move_in_the_slab_but_for_H_ang": {"O": 0.23}, "shortest_distance_to_its_periodic_images_ang": 9.5}, "parts_of_the_energy_eV": {"straining_the_slab": 0.04, "straining_the_adsorbate": 0.03, "joining_the_two_in_those_shapes": -0.74}, "rVV10's_term_within_the_whole_eV": -0.33, "bader_charges_e": {"net_on_the_adsorbate's_atoms": -0.05, "at_its_closest_bonds_before_and_after": {"surface H (which had bonds to 1 O)": [0.61, 0.64], "adsorbate F (which had bonds to 1 Cl)": [-0.47, -0.51]}}, "dipole_of_the_free_adsorbate_debye": 0.57, "shift_of_the_vacuum_level_on_adsorption_eV": 0.13, "vibrations": {"about": "Harmonic and unscaled. The slab is fixed. Modes against the surface are rough, and those under 100 cm⁻¹ aren't listed.", "free_per_cm": [741, 699, 522, 418, 326, 309], "adsorbed_per_cm": [719, 654, 498, 403, 351, 309, 144, 115], "change_of_zero_point_energy_on_adsorption_eV": 0.03}, "other_relaxed_structures": [{"binding": "1 of its F is bonded to 1 Si of the surface.", "closest_bonds": ["adsorbate F (which had bonds to 1 Cl) to surface Si (which had bonds to 4 O), 1.78 Å"], "energy_from_the_same_zero_eV": -0.66}, {"binding": "No atom of it is within bonding distance of the surface, and it has no ordinary hydrogen bond.", "energy_from_the_same_zero_eV": -0.62}], "structure": {"about": "In Å, from the slab's nearest atom, with z along the outward normal.", "cell_ang": [[12.048, 0.0, 0.0], [-0.184, 12.041, 0.0], [0.0, 0.0, 31.0]], "adsorbate": ["Cl -1.86 -1.48 -1.73", "F -1.96 -2.89 -2.69", "F -1.67 -2.44 -0.43", "F -1.73 -0.11 -0.63"], "nearest_atoms_of_the_slab": ["H 0.00 0.00 0.00", "O -2.35 0.29 -3.76", "O -2.10 -3.14 -5.46", "O 0.95 -0.05 0.15", "O -4.71 -2.19 -2.77", "O 0.80 -3.86 -2.25", "O -4.52 0.48 -1.78", "O 1.39 -2.65 -0.16", "O 0.00 1.01 -2.92", "O -4.36 -4.89 -3.22", "O -0.18 -5.25 -0.45", "O 0.15 -4.18 -4.79", "O -2.13 2.57 -2.44", "Si 1.10 -4.18 -0.68", "Si -5.08 -3.51 -3.68", "Si -1.39 1.60 -3.48", "Si -1.10 -4.33 -5.81", "O 1.63 -0.95 -2.29", "O -3.97 2.72 -0.58", "Si -5.28 -0.65 -2.70", "Si 1.29 -4.31 -3.69", "Si 1.83 -1.12 -0.66", "Si -3.46 -2.54 -6.09", "O -4.70 -3.19 -5.24"]}}, "orbital_levels_from_the_vacuum_eV": {"about": "A thin slab's edges differ from a thick crystal's, and may be those of either face. An empty level within 1.2 eV of the vacuum is left out.", "r²SCAN+rVV10": {"clean_slab_over_the_whole_zone": {"highest_filled": -8.0, "lowest_empty": -2.19}, "free_adsorbate": {"highest_filled": -8.42, "lowest_empty": -4.98}, "with_the_adsorbate_on_the_mesh": {"highest_filled": -8.08, "lowest_empty": -5.14, "shares_of_those_on_the_adsorbate": [0.0, 0.94]}}, "HSE06": {"clean_slab_over_the_whole_zone": {"highest_filled": -8.93, "lowest_empty": -2.01}, "free_adsorbate": {"highest_filled": -9.54, "lowest_empty": -4.42}, "with_the_adsorbate_on_the_mesh": {"highest_filled": -9.01, "lowest_empty": -4.55, "shares_of_those_on_the_adsorbate": [0.0, 0.94]}}}, "runs_below": "They are those on the slab with its adsorbate, and any that ran out of memory. The references' had like inputs, and are left out with their warnings. The first steps were stopped after six on purpose, which the DFT code can call a failure.", "run_times": ["relaxations with a learned potential, and not DFT (99 atoms): 20 s on one shared H100.", "search for poses with the learned potential PET-MAD-S 1.6.0 and D3 (99 atoms): 1,504 s on 16 vCPUs (AMD EPYC).", "r²SCAN+rVV10 first steps from several poses in the DFT code, 4 runs (99 atoms): 180 to 292 s each on 8 vCPUs (AMD EPYC, Intel Xeon).", "r²SCAN+rVV10 relaxation, 5 runs (99 atoms): 130 to 427 s each on 8 vCPUs (AMD EPYC, Intel Xeon).", "r²SCAN+rVV10 forces at displaced structures, for vibrations, in the DFT code (99 atoms): 1,106 s on 8 vCPUs (Intel Xeon).", "r²SCAN+rVV10 single point, 4 runs (99 atoms): 79 to 647 s each on 8 vCPUs (AMD EPYC, Intel Xeon).", "rev-vdW-DF2 and RPBE single points, 2 runs (99 atoms): 33 to 34 s each on 8 vCPUs (AMD EPYC).", "HSE06 single point, 2 runs (99 atoms): 179 to 272 s each on 8 vCPUs (AMD EPYC).", "run in the DFT code that needed more memory, 2 runs: 342 to 712 s each on 8 vCPUs (AMD EPYC, Intel Xeon).", "ωB97M-V single point, 2 runs (99 atoms): 677 to 735 s each on 16 vCPUs (AMD EPYC, Intel Xeon)."]}